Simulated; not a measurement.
{"formula": "Ti2Ru4Ga3", "space_group": "P-3m1", "property": "optical response and colour of a metal", "method": {"name": "r²SCAN", "program": "dft", "known_error": "In our tests on 21 metals, its reflectance near 633 nm missed the measured one by 4 percentage points in the median, but by 19 to 28 in copper, TiN and AuAl₂, and in an earlier test by 38 in VN."}, "notes": ["The spectrum is that of independent particles, without local fields or spin–orbit coupling. The free electrons' damping isn't calculated, but taken as 0.1 eV. The transitions between bands are smeared by 0.1 eV, and their lifetimes, which would smooth peaks and dips, are left out.", "A reflectance is a flat surface's at normal incidence, and the colour is that of its mirror reflection in daylight. They and ε are means over polarisations. The film is free-standing and has that mean ε, and the sunlight is AM1.5G. The sphere is far smaller than the wavelength, and a value for a range is a mean over photon energy. The dip is the lowest clear local minimum from 390 to 750 nm, and its place is only rough.", "The lowest plasmon is taken as the first energy at which ε₁ rises through zero with an ε₂ under 2, or under 5 if that zero is sharp. The strongest peak of energy loss can lie far higher. Over 8 eV ε₁ often grazes zero, so the plasmon can be many eV wide, and another zero could have counted. Its energy hasn't been tested against measurement."], "values": {"unscreened_plasma_energy_of_free_electrons_eV": 2.67, "least_unscreened_plasma_energy_over_polarisations_eV": 2.61, "polarisation_of_plasmon_and_onset": "none, as they are those of the mean ε", "lowest_plasmon_eV": 19.57, "interband_onset_eV": null, "reflectance_percent": {"450 nm": 55, "550 nm": 59, "633 nm": 58, "650 nm": 57}, "permittivity_at_633_nm": {"ε1": 25, "ε2": 34}, "dip_in_reflectance": {"wavelength_nm": 450, "reflectance_percent": 55}, "interband_ε2": {"0.5 eV": 9.5, "0.75 eV": 20, "1 eV": 20, "1.25 eV": 20, "1.5 eV": 22, "2 eV": 36, "3 eV": 31, "5 eV": 11}, "colour_CIELAB": {"L*": 81, "a*": -1, "b*": 3, "C*": 3}, "sunlight_absorbed_by_an_opaque_piece_percent": 45, "daylight_through_a_10_nm_film_percent": 11, "width_of_hyperbolic_range_eV": 0.0, "absorption_of_a_small_sphere_in_water_um2_per_um3": {"400 to 700 nm": 7.1, "700 to 1350 nm": 2.3}, "mean_interband_ε2_from_800_to_2500_nm": 19}, "structure": {"cell": {"a": 4.276, "c": 7.985}, "sites": [["Ti", "2d", "1/3", "2/3", 0.2136], ["Ru", "2c", 0, 0, 0.3361], ["Ru", "2d", "1/3", "2/3", 0.8919], ["Ga", "1a", 0, 0, 0], ["Ga", "2d", "1/3", "2/3", 0.5666]], "relaxed_in": "r²SCAN", "starting_structure": "a calculated one from the Alexandria database"}, "ground_state": {"method": "r²SCAN", "program": "dft", "energy_above_hull_meV_per_atom": 53, "magnetic_order": "none"}, "notes_on_the_results": {"notes": ["The free electrons' plasma energy is 2.67 eV (2.6 across c and 2.8 along c). The mean ε₁ first rises through zero at 0.41 eV, but with an ε₂ of 20 that is too damped to count as a plasmon. The lowest zero that is sharp, or has little loss, is the plasmon at 19.57 eV.", "Up to 8 eV, the mean ε₂ of the transitions between bands has a local peak of 38 at 2.1 eV. It is already over 1 at 0.3 eV, the lowest energy that is looked at, so no onset is given. A clear window, in which it stays under 1 just above the plasmon, is looked for only where the plasmon lies under 5 eV.", "At 633 nm, depending on the polarisation, it reflects 59% across c and 55% along c, a contrast of 4 points.", "The absorption of a small sphere of it in water has no strong, clear peak between 0.5 and 5 eV, but rises to 46 μm² per μm³ by 5 eV. The sphere's plasmon needs ε₁ near −3.5 and a small ε₂."]}, "run_times": {"this_property": ["r²SCAN single point with independent-particle optics (9 atoms, 576 k-points, 135 bands, k·p interpolation between the k-points): 98 s on 4 vCPUs (AMD EPYC)."]}}